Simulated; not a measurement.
{"formula": "PdGeF6", "space_group": "P-31c", "property": "phonon spectrum", "method": {"name": "harmonic phonons by finite displacements in r²SCAN", "program": "The DFT code for the forces and phonopy 4.13 for the interpolation, with our own scripts for the force constants and sums", "known_error": "In our tests of r²SCAN on magnetic insulators, mostly with a U, the highest optical frequency at Γ, without any longitudinal shift, was typically 1% from the measured one and at worst 35% (17 crystals), and the entropy, which lacks the spins' part, up to 22% too low (4)."}, "notes": ["The force constants are from frozen waves at 4 distinct wavevectors, on a superlattice that is at least 9 Å across.", "The LO–TO splitting is from Born charges and ε∞ found by perturbation theory with PBEsol+U, on the crystal as relaxed in PBEsol+U, with a U of 3.5 eV on Pd, so the longitudinal modes and the highest frequency are less sure than the rest.", "On a superlattice under 10 Å across the displacements may be off by 5% or more, since it has few of the long waves on which they rest.", "The sums over the modes are given whether or not the crystal survives to each temperature, and leave out anharmonicity, thermal expansion and the spins' part.", "An instability between the calculated wavevectors could be missed, as could a weak one to a uniform strain.", "The Debye temperature is that of a Debye spectrum with the same mean frequency, and can lie far from the usual one, which rests on the sound waves.", "The dispersion's lines are in the reciprocal axes of the conventional cell, and run from Γ up to the wave that doubles the primitive cell. A point with * is interpolated, which is least sure for the lowest branches, and can make a real mode imaginary. At ζ = 0 the longitudinal modes have their shift for that direction. On a superlattice under 10 Å across, a low mode with * can be off by half or more, as one was in our test of HfVGe.", "The remaining notes are on the crystal's structure and ground state.", "r²SCAN can choose the wrong magnetic order, or give one to a crystal that really has none."], "caution": "The crystal's structure or ground state is in some doubt; see the notes after the results.", "structure": {"cell": {"a": 4.915, "c": 9.289}, "sites": [["Pd", "2c", "1/3", "2/3", 0.25], ["Ge", "2b", 0, 0, 0], ["F", "12i", 0.0129, 0.3063, 0.6121]], "relaxed_in": "r²SCAN", "starting_structure": "a calculated one from the Alexandria database"}, "values": {"has_imaginary_modes": false, "highest_frequency_cm-1": 669, "optical_frequencies_at_gamma_cm-1": [97, 97, 101, 101, 114, 143, 153, 153, 166, 170, 170, 189, 189, 215, 215, 231, 231, 237, 241, 279, 325, 331, 336, 338, 343, 348, 348, 351, 351, 359, 359, 364, 364, 462, 462, 470, 470, 570, 570, 571, 577, 577, 626, 631, 669], "frequencies_at_zone_boundary_cm-1": {"A": [53, 53, 53, 53, 74, 74, 133, 133, 133, 133, 166, 166, 183, 183, 183, 183, 223, 223, 223, 223, 242, 242, 326, 326, 331, 331, 343, 343, 350, 350, 350, 350, 361, 361, 361, 361, 466, 466, 466, 466, 573, 573, 573, 573, 629, 629, 668, 668], "M": [57, 79, 82, 87, 95, 111, 118, 125, 144, 146, 151, 153, 153, 159, 164, 184, 217, 221, 228, 245, 247, 247, 286, 300, 302, 306, 320, 342, 347, 349, 362, 365, 368, 375, 393, 401, 463, 466, 473, 544, 570, 573, 576, 579, 581, 621, 626, 649], "L": [72, 72, 84, 84, 103, 103, 121, 121, 143, 143, 149, 149, 160, 160, 173, 173, 226, 226, 230, 230, 244, 244, 292, 292, 309, 309, 330, 330, 348, 348, 366, 366, 371, 371, 395, 395, 469, 469, 494, 494, 574, 574, 579, 579, 619, 619, 627, 627]}, "dispersion_cm-1": {"(ζ, 0, 0)": {"ζ = 0": [0, 0, 0, 97, 97, 101, 102, 114, 143, 153, 153, 166, 170, 186, 189, 189, 215, 217, 231, 231, 237, 241, 279, 325, 331, 336, 338, 343, 348, 348, 351, 359, 359, 360, 364, 393, 462, 462, 470, 470, 570, 571, 574, 577, 626, 631, 650, 669], "ζ = 1/4*": [36, 62, 76, 87, 91, 97, 117, 130, 137, 139, 152, 156, 170, 171, 172, 188, 220, 223, 230, 234, 236, 248, 282, 312, 312, 319, 328, 341, 349, 352, 357, 357, 368, 369, 385, 396, 464, 467, 470, 495, 570, 574, 575, 576, 624, 628, 633, 651], "ζ = 1/2": [57, 79, 82, 87, 95, 111, 118, 125, 144, 146, 151, 153, 153, 159, 164, 184, 217, 221, 228, 245, 247, 247, 286, 300, 302, 306, 320, 342, 347, 349, 362, 365, 368, 375, 393, 401, 463, 466, 473, 544, 570, 573, 576, 579, 581, 621, 626, 649]}, "(ζ, ζ, 0)": {"ζ = 0": [0, 0, 0, 97, 97, 101, 102, 114, 143, 153, 153, 166, 170, 186, 189, 189, 215, 217, 231, 231, 237, 241, 279, 325, 331, 336, 338, 343, 348, 348, 351, 359, 359, 360, 364, 393, 462, 462, 470, 470, 570, 571, 574, 577, 626, 631, 650, 669], "ζ = 1/3*": [78, 86, 90, 90, 102, 102, 114, 125, 125, 144, 144, 151, 166, 166, 171, 171, 205, 233, 233, 242, 246, 246, 288, 295, 301, 305, 320, 346, 349, 349, 355, 355, 380, 380, 394, 394, 467, 467, 502, 502, 572, 576, 578, 578, 618, 618, 621, 626], "ζ = 1/2": [57, 79, 82, 87, 95, 111, 118, 125, 144, 146, 151, 153, 153, 159, 164, 184, 217, 221, 228, 245, 247, 247, 286, 300, 302, 306, 320, 342, 347, 349, 362, 365, 368, 375, 393, 401, 463, 466, 473, 544, 570, 573, 576, 579, 581, 621, 626, 649]}, "(0, 0, ζ)": {"ζ = 0": [0, 0, 0, 97, 97, 101, 101, 114, 143, 153, 153, 170, 170, 185, 189, 189, 215, 215, 231, 231, 237, 241, 322, 325, 333, 336, 338, 343, 348, 348, 351, 351, 359, 359, 364, 364, 462, 462, 470, 470, 570, 570, 577, 577, 626, 631, 665, 669], "ζ = 1/4*": [27, 27, 39, 77, 77, 101, 117, 117, 146, 146, 151, 175, 175, 179, 188, 188, 218, 218, 229, 229, 240, 242, 324, 326, 331, 335, 341, 343, 348, 348, 351, 351, 360, 360, 363, 363, 463, 463, 469, 469, 571, 571, 576, 576, 627, 630, 666, 669], "ζ = 1/2": [53, 53, 53, 53, 74, 74, 133, 133, 133, 133, 166, 166, 183, 183, 183, 183, 223, 223, 223, 223, 242, 242, 326, 326, 331, 331, 343, 343, 350, 350, 350, 350, 361, 361, 361, 361, 466, 466, 466, 466, 573, 573, 573, 573, 629, 629, 668, 668]}}, "density_of_states": {"bin_width_cm-1": 40, "percent_of_modes": [0, 5, 8, 12, 8, 9, 4, 8, 12, 9, 0, 6, 2, 0, 9, 7, 2]}, "mean_frequency_cm-1": 311, "mean_frequency_by_element_cm-1": {"Pd": 155, "Ge": 309, "F": 338}, "debye_temperature_of_the_mean_frequency_K": 597, "widest_gap_cm-1": 61, "branch_groups": [{"branches": 22, "range_cm-1": [0, 253], "kinetic_energy_percent": {"F": 63, "Pd": 24, "Ge": 12}}, {"branches": 14, "range_cm-1": [279, 401], "kinetic_energy_percent": {"F": 83, "Ge": 13}}, {"branches": 4, "range_cm-1": [462, 544], "kinetic_energy_percent": {"F": 99}}, {"branches": 8, "range_cm-1": [569, 669], "kinetic_energy_percent": {"F": 82, "Ge": 18}}], "zero_point_energy_meV_per_atom": 57.9, "vibrational_free_energy_meV_per_atom": {"50 K": 58, "100 K": 56, "200 K": 45, "298 K": 26, "600 K": -70, "1000 K": -253}, "vibrational_entropy_J_per_K_mol_atoms": {"50 K": 1.7, "100 K": 5.9, "200 K": 14.8, "298 K": 22.2, "600 K": 37.6, "1000 K": 49.9}, "isochoric_heat_capacity_J_per_K_mol_atoms": {"50 K": 3.6, "100 K": 9.1, "200 K": 16.6, "298 K": 20.2, "600 K": 23.5, "1000 K": 24.4}, "isochoric_specific_heat_at_298_K_J_per_g_K": 0.551, "mean_on_site_force_constant_N_per_m": {"Pd": 201, "Ge": 565, "F": 159}, "rms_displacement_along_one_axis_at_298_K_Å": {"Pd": 0.084, "Ge": 0.076, "F": 0.107}, "rms_displacement_along_one_axis_at_0_K_Å": {"Pd": 0.037, "Ge": 0.036, "F": 0.061}, "rms_displacement_by_axis_at_298_K_Å": {"Pd": {"c": 0.082, "perpendicular to c": 0.084}, "Ge": {"c": 0.074, "perpendicular to c": 0.077}, "F": {"c": 0.11, "perpendicular to c": 0.105}}}, "ground_state": {"method": "r²SCAN", "program": "dft", "energy_above_hull_meV_per_atom": 10, "magnetic_order": "antiferromagnetic"}, "notes_on_the_results": {"notes": ["The optical frequencies at Γ are without the shift of the longitudinal modes, which takes none above the highest.", "The zone's boundary is listed only where a wave doubles the cell. The softest mode there has 43% of its kinetic energy on F, 34% on Pd and 23% on Ge, and moves the atoms mostly perpendicular to c.", "The forces are those of its calculated antiferromagnetic order at 0 K.", "The remaining notes are on the crystal's structure and ground state.", "The crystal lies 10 meV per atom above another structure of this formula, one from Alexandria in space group R-3.", "Without a U, the gap in r²SCAN of a compound with moments on an open d shell can be several times too narrow."]}, "run_times": {"this_property": ["r²SCAN single point (16 atoms, 96 k-points, spin-polarised): 34 s on 4 vCPUs (AMD EPYC).", "r²SCAN single point, 40 runs (spin-polarised): from 11 s (16 atoms, 96 k-points) to 37 s (32 atoms, 48 k-points) on 16 vCPUs (AMD EPYC), summing to 18 min.", "PBEsol+U single point, 2 runs (16 atoms, spin-polarised): 12 s (75 k-points) and 26 s (256 k-points) on 4 vCPUs (AMD EPYC).", "PBEsol+U relaxation (16 atoms, 75 k-points, spin-polarised, 6 steps): 23 s on 4 vCPUs (AMD EPYC).", "PBEsol+U single point with band energies (16 atoms, 256 k-points, bands at 56 k-points, spin-polarised): 14 s on 16 vCPUs (AMD EPYC).", "PBEsol+U single point with band energies, 2 runs (16 atoms, 256 k-points, spin-polarised): 29 s (bands at 7 k-points) and 31 s (bands at 19 k-points) on 4 vCPUs (AMD EPYC).", "PBEsol+U DFPT permittivity and Born charges with their ground state (16 atoms, 75 k-points, further k-points of its own for the field's response, spin-polarised): 22 s on 16 vCPUs (AMD EPYC).", "phonopy, phonon spectrum and thermal properties from given force constants (16 atoms): 5 s on 4 vCPUs (AMD EPYC).", "phonopy, phonon density of states from given force constants (16 atoms): 3 s on 4 vCPUs (AMD EPYC).", "phonopy, phonon dispersion from given force constants (16 atoms): 2 s on 4 vCPUs (AMD EPYC).", "Together these used 5.0 vCPU-hours."]}}